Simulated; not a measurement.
{"material": "amorphous Si₅₀Ca₂₇Al₂₃ oxide", "nominal_atomic_percent": {"Al": 8.8, "Ca": 10.33, "O": 61.76, "Si": 19.12}, "how_its_cells_were_made": "The learned potential PET-MAD-S 1.6 cooled 6 melts of about 99 atoms (starting temperature 3700 to 4300 K) at 81 to 95 K/ps, with its pressure corrected to DFT's, to 45% of their starting temperature, and then to 300 K in a few ps. VASP, in r²SCAN+rVV10 without spin, then relaxed each glass's atoms and volume at 0 K. Springs kept the hot anions from pairing. So fast a quench leaves more disorder than a real glass has, and the composition may really crystallise or unmix.", "cell": "Number 6 of 6. One cell's values scatter about the glass's.", "atoms_in_the_cell": {"Al": 8, "Ca": 11, "O": 61, "Si": 19}, "structure": {"method": "A learned potential's quench, last relaxed in r²SCAN+rVV10 by our DFT code.", "cubic_cell_side_angstrom": 10.964, "positions_angstrom": {"Al": [[7.59, 2.33, 7.8], [10.06, 3.57, 0.76], [3.44, 2.33, 4.57], [4.3, 8.16, 10.2], [6.09, 10.08, 0.99], [8.55, 3.77, 5.45], [4.31, 6.01, 1.41], [2.28, 2.57, 10.84]], "Ca": [[6.61, 3.92, 2.92], [3.75, 2.13, 7.95], [0.4, 3.52, 6.56], [1.39, 9.88, 9.84], [7.59, 7.11, 6.47], [1.42, 0.5, 2.26], [9.22, 9.8, 7.68], [5.79, 7.77, 3.48], [8.65, 0.85, 0.21], [1.14, 0.57, 5.99], [2.38, 5.59, 9.12]], "O": [[7.86, 7.39, 4.38], [9.46, 7.38, 7.75], [1.22, 10.27, 4.04], [3.51, 1.75, 0.86], [5.82, 10.13, 2.75], [1.71, 9.53, 1.14], [2.97, 0.04, 8.53], [3.34, 7.38, 1.96], [8.31, 2.65, 4.09], [9.93, 5.25, 0.37], [2.43, 2.76, 3.2], [1.04, 8.19, 7.86], [5.91, 0.68, 0.29], [5.1, 8.82, 0.53], [5.13, 10.94, 7.1], [6.97, 4.82, 9.84], [7.98, 7.86, 1.95], [1.09, 3.38, 1.03], [3.95, 0.68, 4.15], [1.3, 1.15, 10.44], [5.33, 7.22, 5.64], [10.17, 10.94, 9.53], [8.84, 3.26, 7.06], [10.13, 8.62, 3.59], [2.6, 7.85, 10.42], [3.2, 4.68, 1.47], [10.09, 3.64, 2.63], [9.97, 4.75, 5.01], [3.01, 9.41, 6.52], [0.86, 6.97, 1.16], [9.72, 6.2, 2.87], [3.15, 6.89, 7.18], [7.72, 0.67, 7.3], [7.23, 7.35, 10.28], [4.54, 8.83, 8.64], [8.18, 3.28, 0.88], [5.67, 3.27, 0.47], [10.8, 2.0, 4.67], [7.23, 9.28, 6.6], [2.58, 2.38, 6.07], [5.83, 6.51, 8.13], [9.88, 1.17, 2.2], [7.71, 9.75, 0.31], [1.26, 7.88, 5.23], [1.15, 5.04, 3.27], [7.4, 2.29, 9.54], [7.0, 4.65, 5.45], [5.99, 2.82, 7.14], [9.68, 7.96, 10.96], [6.49, 0.4, 4.93], [4.77, 6.34, 10.48], [0.4, 1.74, 7.93], [10.12, 2.52, 10.29], [4.94, 3.29, 4.66], [5.67, 1.76, 2.59], [0.69, 5.59, 7.38], [5.73, 5.85, 2.32], [4.54, 4.86, 6.69], [0.33, 6.55, 9.61], [2.79, 3.48, 9.47], [10.58, 9.8, 5.99]], "Si": [[2.0, 4.01, 2.29], [5.09, 1.84, 1.03], [6.65, 10.75, 6.45], [7.11, 3.42, 10.64], [10.52, 4.99, 3.51], [10.93, 6.86, 8.03], [5.47, 0.47, 3.67], [10.64, 6.63, 0.12], [8.14, 8.2, 0.37], [0.28, 9.15, 4.67], [9.76, 2.15, 3.47], [2.1, 8.06, 6.61], [5.64, 3.89, 5.98], [8.95, 7.57, 3.26], [0.0, 1.41, 9.44], [3.95, 10.02, 7.74], [6.23, 6.22, 9.7], [2.14, 8.0, 1.08], [4.7, 6.47, 6.85]]}}, "density": {"method": "The volume that VASP's r²SCAN+rVV10 gave after the learned potential's quench.", "known_error": "It was 4% from the measured density (root mean square) in 45 oxide glasses and dense films.", "g_per_cm3": 2.73}, "thermal_conductivity": {"method": "Calculated by the harmonic theory of Allen and Feldman, in r²SCAN+rVV10 without spin, by our plane-wave PAW DFT code. That relaxed the cell's atoms again at its volume, to 0.003 eV/Å, and found its force constants by perturbation theory, at 500 eV and Γ. They were interpolated to 4×4×4 wavevectors, with the long-ranged forces of the Born charges. A mode's diffusivity sums its couplings to the others by the heat flux, and we gave that sum's delta function a Gaussian's standard deviation of 1.4 meV, which is four spacings of the lower half of the modes. The modes have Bose–Einstein statistics, and the structure is frozen at every temperature. Anharmonicity, the long free paths of sound waves, any electrons' heat and a film's interfaces are left out.", "known_error": "It usually reads low, and it failed its check on films. For about 55 bulk oxide glasses at room temperature, it gave a median 0.8 of the measured value, and 0.65 to 1.1 for eight in ten. About a quarter of those were measured as diffusivities, which we multiplied by our own heat capacities. For 19 oxide and nitride films the median was 0.8 too, but that range was 0.5 to 1.6, and it predicted the changes between one laboratory's films no better than assuming none. In–Zn and In–Ga–Zn oxides read 0.45 to 0.75, and no oxide of Hf or Zr could be checked. Other temperatures are nearly unchecked, and the cold values can be much lower still, as Si₃N₄'s was at 100 K.", "at_300_k_w_per_m_k": 0.921, "along_x_y_and_z_at_300_k_w_per_m_k": [0.941, 0.88, 0.942], "by_temperature_w_per_m_k": {"100 K": 0.475, "150 K": 0.657, "200 K": 0.778, "250 K": 0.861, "300 K": 0.921, "400 K": 1.0, "500 K": 1.05, "600 K": 1.08}}, "dielectric_response": {"method": "Perturbation theory in r²SCAN+rVV10 by our DFT code, on a shifted 2×2×2 mesh, with the ions' part from the harmonic modes at Γ. One soft mode can dominate that part in a cell.", "known_error": "These weren't themselves checked against measurements. In 356 oxide cells both constants were a median 2% above those of a method in VASP, whose static constant erred by about 25% against measured oxides. That one was 1.6 to 1.8 times too high for five of nine films with much La or Zr, and only 0.4 to 0.6 of the four highest measured constants, those of Nb₂O₅, SrTa₂O₆, LaLuO₃ and a bismuth borate.", "electronic_dielectric_constant": 2.58, "static_dielectric_constant": 6.94, "mean_born_charges_e": {"Al": 2.64, "Ca": 2.35, "O": -1.74, "Si": 3.13}}, "run_times": ["r²SCAN+rVV10 relaxation, perturbation theory with a field and Allen–Feldman sums in our DFT code (99 atoms): 423 s on 16 vCPUs (AMD EPYC)."]}